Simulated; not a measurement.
{"formula": "Ru2GaB", "space_group": "Cmcm", "property": "Mössbauer parameters", "of": {"nucleus": "99Ru"}, "method": {"name": "r²SCAN", "program": "dft", "known_error": "In our tests its isomer shifts missed 11 measured ones by 0.06 mm/s on average, of a range of 1.9."}, "notes": ["The parameters are for atoms at rest. Velocities are for the γ ray of 89.4 keV. The coupling is eQVzz, for the excited level's tabulated quadrupole moment Q of +231 mb (Stone, IAEA, INDC(NDS)-0833, 2021).", "The isomer shift is against Ru metal, from the density at the nucleus by a straight line that is fitted to the measured shifts of 11 sites. Four of those are complex ions, which we calculated in salts of our own choice. We haven't compared this nucleus's calculated couplings with measured ones."], "values": {"sites": {"Ru": {"isomer_shift_mm_per_s": -0.39, "quadrupole_coupling_mm_per_s": -0.54, "Vzz_1e21_V_per_m2": -6.95, "asymmetry": 0.18, "Vzz_axis": "at 40° to its shortest bond (to B)"}}}, "structure": {"cell": {"a": 2.952, "b": 10.753, "c": 5.954}, "sites": [["Ru", "8f", 0, 0.1426, 0.003], ["Ga", "4c", 0, 0.4938, 0.25], ["B", "4c", 0, 0.7133, 0.25]], "relaxed_in": "r²SCAN", "starting_structure": "a calculated one from the Open Quantum Materials Database"}, "ground_state": {"method": "r²SCAN", "program": "dft", "energy_above_hull_meV_per_atom": 0, "magnetic_order": "none"}, "notes_on_the_results": {"notes": ["By Löwdin's projections, Ru's d orbitals hold 7.31 electrons, and dxy + dx²−y² − (dxz + dyz)/2 − dz² is −0.14, with z along the axis of Vzz. These counts move charge from anions to cations, so they compare only between sites with like neighbours, and to about 0.03 electron. A positive imbalance makes Vzz more positive, but uneven p orbitals, which aren't counted, often outweigh it."]}, "run_times": {"this_property": ["r²SCAN single point with electric field gradients, 2 runs (8 atoms): 12 s (2,160 k-points) and 16 s (4,200 k-points) on 16 vCPUs (AMD EPYC).", "r²SCAN single point (8 atoms, 1,120 k-points): 27 s on 4 vCPUs (AMD EPYC).", "Together these used 9.3 vCPU-minutes."]}}